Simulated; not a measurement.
{"material": "NiAl(110) on HfSi₂(101) (C49 structure)", "family": "metal films on ceramics with which they would react", "design": {"metal": "NiAl(110)", "substrate": "HfSi2(101)"}, "interface": "NiAl(110) on HfSi₂(101) (C49 structure)", "metal_structure": "caesium chloride", "model": "A clean film on a clean face, at 0 K. It is strained to a common cell with at least six of its atoms to a layer, and never to a smaller one or a multiple of that, even where the two lattices match, so it usually meets the face at many different sites. The work of adhesion is the work to part them, or twice the metal's surface energy if that is less. The contact angle follows from it by the Young–Dupré equation.", "method": "r²SCAN+rVV10 with PAW at 450 eV, in the DFT code. The learned potential PET-MAD searched for the face's reconstruction and the film's placing, and DFT relaxed the lowest that it found, with the ceramic's lower half held and the film's outer layers rigid. There is no dipole correction. Each material's crystal and surface energy, and an insulator's band edges, were calculated once beforehand, and aren't among this design's timed runs.", "check_against_measurements": {"summary": "This method failed its check. On 45 pairs that would react, changes in the work of adhesion were 1.3 J/m² from those of liquid drops, mostly read at second hand, where 0.45 was allowed and predicting none gives 0.94. Under half of the large changes had the right sign. The drops' works were divided by 0.78, for temperature. A real drop lies on the products of its reaction, while this film lies on the unreacted crystal. The angle was not scored, and the height and any barrier are unchecked.", "properties": {}}, "known_limit": "The work to part is the strained film's, while the metal's surface energy is the unstrained one. The contact angle, the cap on the work of adhesion and any interface energy therefore mix the two, and may be biased where the strain changes the film's area by over 5%, as it does in this cell. The size of that bias wasn't calculated.", "warnings": ["The film is perfectly ordered, and none of its elements is let gather at a face. Its contact angle is only formal."], "work_of_adhesion_J_per_m2": 2.71, "work_to_part_J_per_m2": 2.71, "work_to_part_before_sides_relax_J_per_m2": 3.02, "work_to_part_by_PET_MAD_J_per_m2": 2.28, "contact_angle_degrees": 69, "metal_surface_energy_J_per_m2": 2.0, "ceramic_surface_energy_mean_of_both_faces_J_per_m2": 1.95, "first_layer_above_highest_ceramic_atom_angstrom": 1.92, "first_layer_to_nearest_ceramic_atom": {"Al–Hf": {"least_angstrom": 2.95, "mean_angstrom": 3.28}, "Al–Si": {"least_angstrom": 2.48, "mean_angstrom": 2.57}, "Ni–Hf": {"least_angstrom": 2.5, "mean_angstrom": 2.97}, "Ni–Si": {"least_angstrom": 2.3, "mean_angstrom": 2.73}}, "in_the_top_angstrom_of_a_cell_of_the_bare_face": "4 Si and 2 Hf", "area_angstrom2": 74.9, "film_principal_strains": [0.0412, 0.0378], "angle_as_laid_between_film_shortest_in_plane_bond_and_face_shortest_repeat_degrees": 0.0, "k_mesh": [5, 2, 1], "crystals": ["HfSi₂ is indexed in Cmcm, with a = 3.652 Å, b = 14.527 Å, c = 3.636 Å, as DFT relaxed it. It started from the Crystallography Open Database's entry 1538646, which PET-MAD relaxed first.", "NiAl is indexed in Pm-3m, with a = 2.857 Å, as DFT relaxed it. It started from the Crystallography Open Database's entry 9008802, which PET-MAD relaxed first."], "structure_relaxed_by_PET_MAD": {"cell_angstrom": [[5.153, 0.0, 0.0], [0.0, 14.527, 0.0], [0.0, 0.0, 26.847]], "elements": ["Hf", "Hf", "Si", "Si", "Si", "Si", "Hf", "Si", "Si", "Hf", "Si", "Si", "Hf", "Hf", "Si", "Si", "Si", "Si", "Hf", "Hf", "Si", "Si", "Si", "Si", "Hf", "Hf", "Si", "Si", "Si", "Si", "Hf", "Hf", "Si", "Si", "Si", "Si", "Hf", "Si", "Si", "Hf", "Si", "Si", "Al", "Al", "Al", "Al", "Al", "Al", "Ni", "Ni", "Ni", "Ni", "Ni", "Ni", "Al", "Al", "Al", "Al", "Al", "Al", "Ni", "Ni", "Ni", "Ni", "Ni", "Ni", "Al", "Al", "Al", "Al", "Al", "Al", "Ni", "Ni", "Ni", "Ni", "Ni", "Ni", "Al", "Al", "Al", "Al", "Al", "Al", "Ni", "Ni", "Ni", "Ni", "Ni", "Ni"], "positions_angstrom": [[0.655, 8.735, 5.807], [3.231, 13.056, 5.807], [0.662, 13.846, 5.5], [3.239, 7.946, 5.5], [0.725, 3.735, 5.818], [3.301, 3.53, 5.82], [1.899, 1.503, 6.955], [1.894, 6.382, 6.636], [1.949, 10.889, 6.901], [4.474, 5.761, 6.955], [4.47, 0.881, 6.636], [4.525, 10.902, 6.9], [3.26, 8.751, 8.207], [0.684, 13.039, 8.206], [3.286, 13.832, 8.241], [0.71, 7.957, 8.241], [3.227, 3.634, 8.236], [0.65, 3.629, 8.235], [4.534, 1.532, 9.508], [1.958, 5.732, 9.508], [4.534, 6.486, 9.508], [1.958, 0.777, 9.508], [4.534, 10.891, 9.508], [1.958, 10.899, 9.508], [0.623, 8.757, 10.804], [3.215, 13.043, 10.808], [0.617, 13.834, 10.775], [3.178, 7.96, 10.771], [0.703, 3.63, 10.85], [3.266, 3.641, 10.811], [2.008, 1.504, 12.058], [4.553, 5.739, 12.155], [1.974, 6.453, 12.294], [4.592, 0.894, 12.3], [1.915, 10.909, 11.978], [4.496, 10.898, 12.018], [3.149, 8.843, 13.208], [3.198, 13.898, 13.442], [3.592, 3.368, 13.278], [0.623, 12.972, 13.227], [0.532, 8.028, 13.423], [0.883, 3.717, 13.408], [5.194, 9.916, 15.3], [6.984, 7.405, 15.453], [8.6, 12.146, 15.348], [4.943, 17.012, 15.367], [6.882, 14.725, 15.345], [8.572, 19.594, 15.275], [7.753, 9.862, 15.541], [4.42, 7.368, 15.272], [6.047, 12.228, 15.622], [7.459, 17.311, 15.082], [4.384, 14.486, 15.415], [5.971, 19.536, 15.382], [6.898, 11.017, 17.447], [8.652, 8.585, 17.354], [5.138, 13.469, 17.424], [6.837, 18.299, 17.315], [8.529, 15.881, 17.297], [5.155, 20.721, 17.348], [6.032, 8.623, 17.362], [7.741, 20.679, 17.349], [4.322, 11.021, 17.395], [5.962, 15.901, 17.277], [7.735, 13.47, 17.36], [4.252, 18.305, 17.339], [5.154, 9.823, 19.326], [6.872, 7.402, 19.326], [8.589, 12.244, 19.326], [5.154, 17.086, 19.326], [6.872, 14.665, 19.326], [8.589, 19.508, 19.326], [7.73, 9.823, 19.326], [4.295, 7.402, 19.326], [6.013, 12.244, 19.326], [7.73, 17.086, 19.326], [4.295, 14.665, 19.326], [6.013, 19.508, 19.326], [6.872, 11.034, 21.347], [8.589, 8.613, 21.347], [5.154, 13.455, 21.347], [6.872, 18.297, 21.347], [8.589, 15.876, 21.347], [5.154, 20.718, 21.347], [6.013, 8.612, 21.347], [7.73, 20.718, 21.347], [4.295, 11.034, 21.347], [6.013, 15.876, 21.347], [7.73, 13.455, 21.347], [4.295, 18.297, 21.347]]}, "structure_relaxed_by_DFT": {"cell_angstrom": [[5.153, 0.0, 0.0], [0.0, 14.527, 0.0], [0.0, 0.0, 26.847]], "elements": ["Hf", "Hf", "Si", "Si", "Si", "Si", "Hf", "Si", "Si", "Hf", "Si", "Si", "Hf", "Hf", "Si", "Si", "Si", "Si", "Hf", "Hf", "Si", "Si", "Si", "Si", "Hf", "Hf", "Si", "Si", "Si", "Si", "Hf", "Hf", "Si", "Si", "Si", "Si", "Hf", "Si", "Si", "Hf", "Si", "Si", "Al", "Al", "Al", "Al", "Al", "Al", "Ni", "Ni", "Ni", "Ni", "Ni", "Ni", "Al", "Al", "Al", "Al", "Al", "Al", "Ni", "Ni", "Ni", "Ni", "Ni", "Ni", "Al", "Al", "Al", "Al", "Al", "Al", "Ni", "Ni", "Ni", "Ni", "Ni", "Ni", "Al", "Al", "Al", "Al", "Al", "Al", "Ni", "Ni", "Ni", "Ni", "Ni", "Ni"], "positions_angstrom": [[0.655, 8.735, 5.807], [3.231, 13.056, 5.807], [0.662, 13.846, 5.5], [3.239, 7.946, 5.5], [0.725, 3.735, 5.818], [3.301, 3.53, 5.82], [1.899, 1.503, 6.955], [1.894, 6.382, 6.636], [1.949, 10.889, 6.901], [4.474, 5.761, 6.955], [4.47, 0.881, 6.636], [4.525, 10.902, 6.9], [3.26, 8.751, 8.207], [0.684, 13.039, 8.206], [3.286, 13.832, 8.241], [0.71, 7.957, 8.241], [3.227, 3.634, 8.236], [0.65, 3.629, 8.235], [4.534, 1.532, 9.508], [1.958, 5.732, 9.508], [4.534, 6.486, 9.508], [1.958, 0.777, 9.508], [4.534, 10.891, 9.508], [1.958, 10.899, 9.508], [0.633, 8.752, 10.812], [3.225, 13.045, 10.818], [0.63, 13.82, 10.769], [3.192, 7.949, 10.78], [0.697, 3.628, 10.853], [3.257, 3.636, 10.818], [1.997, 1.508, 12.083], [4.556, 5.725, 12.193], [1.984, 6.434, 12.284], [4.584, 0.848, 12.266], [1.924, 10.903, 11.986], [4.499, 10.899, 12.046], [3.152, 8.843, 13.225], [3.204, 13.874, 13.446], [3.563, 3.378, 13.296], [0.642, 12.98, 13.235], [0.545, 8.02, 13.417], [0.872, 3.727, 13.446], [5.182, 9.913, 15.292], [6.979, 7.417, 15.453], [8.594, 12.155, 15.341], [4.935, 17.018, 15.363], [6.887, 14.718, 15.358], [8.578, 19.606, 15.248], [7.734, 9.859, 15.535], [4.434, 7.366, 15.262], [6.046, 12.24, 15.611], [7.456, 17.302, 15.12], [4.356, 14.495, 15.423], [5.982, 19.563, 15.398], [6.901, 11.024, 17.423], [8.659, 8.587, 17.315], [5.145, 13.484, 17.396], [6.837, 18.302, 17.291], [8.516, 15.894, 17.265], [5.149, 20.741, 17.328], [6.026, 8.645, 17.34], [7.733, 20.666, 17.325], [4.326, 11.042, 17.364], [5.948, 15.92, 17.262], [7.747, 13.456, 17.345], [4.256, 18.33, 17.313], [5.158, 9.834, 19.288], [6.875, 7.413, 19.288], [8.593, 12.256, 19.288], [5.158, 17.098, 19.288], [6.875, 14.677, 19.288], [8.593, 19.519, 19.288], [7.734, 9.834, 19.288], [4.299, 7.413, 19.288], [6.016, 12.256, 19.288], [7.734, 17.098, 19.288], [4.299, 14.677, 19.288], [6.016, 19.519, 19.288], [6.875, 11.045, 21.308], [8.593, 8.624, 21.308], [5.158, 13.466, 21.308], [6.875, 18.308, 21.308], [8.593, 15.887, 21.308], [5.158, 20.73, 21.308], [6.016, 8.624, 21.308], [7.734, 20.73, 21.308], [4.299, 11.045, 21.308], [6.016, 15.887, 21.308], [7.734, 13.466, 21.308], [4.299, 18.308, 21.308]]}, "notes_on_the_results": {"warnings": ["By PET-MAD's energies of known phases, these two would react, by 0.04 eV an atom. This is their contact before any new phase has grown."]}, "run_times": ["search of a film's placings with PET-MAD (90 atoms): 59 s on 16 vCPUs (AMD EPYC).", "r²SCAN+rVV10 relaxation of a slab, 5 runs (42 to 90 atoms): 29 to 159 s each on 16 vCPUs (AMD EPYC)."]}